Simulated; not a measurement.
{"formula": "In2S3", "space_group": "Cm", "property": "effective masses", "method": {"name": "r²SCAN+rVV10 without spin–orbit coupling or phonons, as the bare bands' conductivity masses, averaged over each edge's carriers at 300 K", "program": "The DFT code and BoltzTraP2 26.3.1", "known_error": "In our tests against HSE06 with spin–orbit coupling, r²SCAN's mean masses were 8% off for the electrons of 12 semiconductors and 13% off for the holes of nine, which were mostly too light."}, "notes": ["The layers lie in the ab plane.", "A carrier's mass is the harmonic mean over directions.", "The distance to the next band is the least at one k-point, among the states within 0.1 eV of the edge.", "Coordinates of k are in the reciprocal axes of the conventional cell.", "The remaining notes are on the crystal's structure and ground state.", "The gap in r²SCAN+rVV10 is typically 20 to 30% too narrow, by our tests."], "structure": {"cell": {"a": 6.677, "b": 3.782, "c": 9.303, "beta": 104.37}, "sites": [["In", "2a", 0, 0, 0], ["In", "2a", 0.182, 0, 0.5982], ["S", "2a", 0.3723, 0, 0.1347], ["S", "2a", 0.5312, 0, 0.799], ["S", "2a", 0.8062, 0, 0.4641]], "relaxed_in": "r²SCAN+rVV10", "starting_structure": "a calculated one from the Alexandria database"}, "values": {"electron_mass_mₑ": 0.42, "electron_masses_by_direction_mₑ": {"at 3° from the normal to the bc plane": 0.39, "along b": 0.41, "at 3° from c": 0.48}, "electron_mass_within_layers_mₑ": 0.4, "electron_density_of_states_mass_mₑ": 0.81, "effective_density_of_conduction_states_at_300_K_per_cm3": 1.8e+19, "conduction_bottom_at": "zone-boundary point k = (0.5, 0.5, 0)", "distance_to_the_next_conduction_band_eV": 2.19, "hole_mass_mₑ": 0.88, "hole_masses_by_direction_mₑ": {"at 6° from the normal to the ab plane": 0.37, "along b": 2.3, "at 6° from a": 3.5}, "hole_mass_within_layers_mₑ": 2.7, "hole_density_of_states_mass_mₑ": 3.8, "effective_density_of_valence_states_at_300_K_per_cm3": 1.9e+20, "valence_top_at": "near k = (0, 0.15, 0)", "distance_to_the_next_valence_band_eV": 0.19}, "ground_state": {"method": "r²SCAN+rVV10", "program": "dft", "energy_above_hull_meV_per_atom": 27, "magnetic_order": "none"}, "notes_on_the_results": {"notes": ["The remaining notes are on the crystal's structure and ground state.", "The crystal lies 27 meV per atom above another structure of this formula, a measured one (COD 4000813) in space group I4_1/amd."]}, "run_times": {"this_property": ["r²SCAN+rVV10 single point with band energies (5 atoms, 100 k-points, bands at 125 k-points): 10 s on 4 vCPUs (AMD EPYC).", "r²SCAN+rVV10 single point with band energies, 4 runs (5 atoms, 100 k-points): from 8 s (bands at 320 k-points) to 13 s (bands at 264 k-points) on 16 vCPUs (AMD EPYC), summing to 39 s.", "BoltzTraP2, band interpolation and Boltzmann transport (5 atoms, 5 bands, 637 irreducible k-points): 11 s on 4 vCPUs (AMD EPYC).", "Together these used 12 vCPU-minutes."]}}